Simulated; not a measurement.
{"material": "amorphous TiO₂", "defect": "Tl in place of Ti", "method": "These results are calculated by density functional theory, in the hybrid HSE06 unless a key names another functional. The film is modelled by 6 periodic cells, with no surface, which were chosen from 8 for a low energy and a wide gap. First the learned potential PET-MAD-S 1.6 quenched them from the melt at about 50 K/ps, with springs to keep hot anions from pairing. r²SCAN then aged each by keeping whichever of over 100 local disturbances lowered it, and r²SCAN+rVV10 relaxed it to zero stress. Plain r²SCAN then relaxed its atoms once more. Each site is a random Ti atom of a cell. The film only relaxes about the defect, and isn't melted or annealed with it, so an impurity that was there during growth may be bonded otherwise. Our plane-wave PAW DFT code relaxed each charge at fixed volume and spin, first in r²SCAN (500 eV) from distorted starts and from the neighbouring charges' structures, and then in HSE06 (450 eV) from the best of those, at Γ. Spin–orbit coupling and zero-point motion are left out. Charged cells have Kumagai and Oba's correction, and vertical levels that of Gake et al., both in our own code, with the film's dielectric constants from perturbation theory in r²SCAN, at Γ in one to three of its cells.", "known_error": "In our tests, mostly on vacancies, H and main-group guests in oxides and nitrides, a site's thermodynamic level in HSE06 moved by 0.05 eV in VASP at the same structures (root mean square), by 0.2 in a cell four times as large, and by 0.2 with 60% more starts, which moved a mean of six sites by 0.1. Most hardly moved, and a few by 1 eV or more. Those starts moved HSE06's vertical levels by 0.4 eV, and formation energies in both HSE06 and r²SCAN by 0.2, apart from two sites in Si₃N₄. Where we compared them, HSE06's gaps of such cells lay from about 1.5 eV under measured ones (SiO₂ and AlN) to about 1 over (Nb₂O₅), so whether a level near an edge is in a real film's gap isn't settled.", "check_against_measurements": "In HSE06, eleven vertical levels in amorphous oxides were 0.9 eV from measured absorption, photoemission and detrapping energies (root mean square), which misses our bar of 0.6, though an absorption also has the attraction that these leave out. The error in a change was 1.2 eV, against 2.1 for predicting none. HSE06's thermodynamic levels in two silicate glasses failed against redox potentials in melts: under 80% of pairs were in order, and changes were worse than predicting none. A melt compensates each charge and these cells don't, and the errors follow the defect's charge, by about 1 eV for each unit.", "definitions": "A level is the Fermi level at which two relaxed charges are equal in energy, whatever barrier lies between them. A vertical level keeps the atoms of its first charge, and has no attraction between electron and hole. Each method's edges are its own highest filled and lowest empty levels of the same cell with nothing added. They can be tail states, and they and the film's own traps can lie on the miscoordinated atoms that a fast quench leaves. U is the level at which a charge gains an electron less that at which it loses one. It is given only at sites where every carrier is on or beside the defect, and the spin on the Tl changes in both steps with no bond between anions made or broken, so its mean needn't be the difference of the mean levels. A carrier counts as spread if under about half of it lies in a sphere of 15 atoms' volume. So small a cell can't hold a shallow, hydrogen-like state. A state with no unpaired electron is spin-restricted. Each method has its own state of each charge, which is the lowest that it found, except that one with a spread carrier has to be 0.7 eV lower to count, and one with a carrier trapped elsewhere 0.5 eV. Charges that weren't tried can be lower, as the film itself can trap further carriers. A bond is any contact within 0.45 Å of the covalent radii's sum that no third atom bridges at over 80°. Formation energies have the Fermi level at the method's own valence edge, and exchange atoms with hcp Tl and ω-Ti. They leave out what the glass itself gained, where undoing the defect shows a gain. If the Tl held all the change, its formal valence would be the charge plus 4. An atom's spin or share is that in its Voronoi cell.", "charges_tried": ["0", "−1", "−2", "−3"], "site": "2 of 6", "place_angstrom": [9.46, 4.66, 4.98], "bonds_of_the_Ti_that_was_there_in_r2scan": "O at 1.81, O at 1.92, O at 1.95, O at 1.98, O at 2.01, O at 2.09 Å", "the_host_cells_atoms_by_number_of_bonds_in_r2scan": {"O": {"2": 16, "3": 46, "4": 10}, "Ti": {"5": 8, "6": 26, "7": 2}}, "structure_before_relaxing_made_from_the_r2scan_host": {"lattice_angstrom": [[10.793, -0.065, -0.27], [-0.067, 10.968, -0.284], [-0.276, -0.288, 10.715]], "positions_angstrom": {"O1": [7.68, 6.9, 1.8], "O2": [7.91, 8.21, 5.47], "O3": [10.62, 1.47, -0.19], "O4": [2.48, 8.18, 9.56], "O5": [7.06, 0.1, 5.81], "O6": [9.34, 9.24, 10.44], "O7": [0.48, 2.34, 2.52], "O8": [8.64, 2.74, 4.87], "O9": [9.69, 10.28, 5.7], "O10": [10.11, 0.92, 4.14], "O11": [2.57, 9.88, 7.36], "O12": [8.84, 8.46, 7.78], "O13": [8.07, 4.98, 10.7], "O14": [4.33, 8.24, 6.93], "O15": [4.32, 9.82, 9.29], "O16": [4.97, 2.05, 4.67], "O17": [9.86, 8.01, 3.84], "O18": [8.25, 10.81, 8.24], "O19": [2.88, 0.3, 4.16], "O20": [3.62, 3.24, 7.32], "O21": [2.43, 6.11, 8.13], "O22": [8.29, 9.58, 2.93], "O23": [10.29, 6.23, 5.7], "O24": [3.7, 8.66, 4.06], "O25": [3.19, 6.56, 1.28], "O26": [7.42, 1.4, 3.32], "O27": [0.3, 3.58, 5.52], "O28": [8.16, 3.48, 1.76], "O29": [2.38, 2.29, 10.95], "O30": [8.43, 4.74, 6.47], "O31": [6.6, 2.62, 6.76], "O32": [1.12, 6.57, 0.01], "O33": [5.7, 4.17, 8.3], "O34": [7.05, 7.51, 9.61], "O35": [1.03, 5.68, 3.93], "O36": [1.36, 1.11, 6.26], "O37": [6.39, 9.19, 7.71], "O38": [5.96, 7.65, 3.84], "O39": [5.81, 10.2, 2.46], "O40": [5.01, 2.38, 9.98], "O41": [9.69, 2.17, 7.36], "O42": [9.18, 0.67, 1.75], "O43": [7.97, 2.4, 9.58], "O44": [7.0, 10.34, -0.1], "O45": [4.77, 6.48, 9.31], "O46": [5.75, 0.61, 8.55], "O47": [2.72, 3.16, 4.46], "O48": [0.59, 8.34, 7.14], "O49": [8.39, 5.83, 3.86], "O50": [1.73, 4.38, 1.92], "O51": [5.93, 4.85, 0.42], "O52": [4.22, 0.58, 0.74], "O53": [0.42, 10.17, 2.49], "O54": [2.4, 7.18, 5.72], "O55": [1.58, -0.3, 0.36], "O56": [0.13, 0.1, 8.54], "O57": [4.55, 3.57, 2.22], "O58": [5.46, 7.79, 1.02], "O59": [10.3, 5.99, 1.4], "O60": [1.02, 9.45, 4.84], "O61": [9.71, 6.04, 8.53], "O62": [3.93, 5.65, 4.1], "O63": [3.25, 9.34, 1.69], "O64": [4.84, 5.87, 6.65], "O65": [3.21, 4.57, 9.9], "O66": [4.19, 0.79, 6.79], "O67": [9.92, 4.03, 3.16], "O68": [1.45, 7.81, 3.03], "O69": [10.62, 3.69, 10.07], "O70": [6.11, 4.32, 4.86], "O71": [7.11, 6.44, 7.26], "O72": [6.73, 1.64, 0.95], "Ti73": [6.8, 1.71, 5.08], "Ti74": [9.37, 1.26, 8.88], "Ti75": [3.12, 1.49, 5.43], "Ti76": [2.88, 6.72, -0.52], "Ti77": [1.0, 2.9, 0.78], "Ti78": [0.69, 7.38, 4.84], "Ti79": [4.55, 10.14, 7.52], "Ti80": [5.34, 11.38, 10.14], "Ti81": [0.75, 10.3, 6.89], "Ti82": [3.88, 4.9, 8.06], "Ti83": [4.17, 7.09, 5.09], "Ti84": [10.0, 9.93, 3.7], "Ti85": [7.85, 7.73, 3.62], "Ti86": [5.73, 7.37, 8.01], "Ti87": [4.15, 3.65, 0.41], "Ti88": [9.19, 2.19, 3.0], "Ti89": [4.51, 3.84, 3.96], "Ti90": [1.5, 6.31, 1.97], "Ti91": [8.02, 9.75, 6.44], "Ti92": [6.54, 4.63, 6.6], "Ti93": [3.15, 10.07, -0.01], "Ti94": [9.02, 6.75, 7.08], "Ti95": [10.62, 10.78, 0.53], "Ti96": [1.13, 3.84, 3.64], "Ti97": [7.22, 3.37, 0.14], "Ti98": [9.9, 5.3, 10.18], "Ti99": [4.94, 8.68, 2.54], "Ti100": [7.38, 0.04, 2.01], "Ti101": [5.18, 2.3, 7.91], "Ti102": [2.29, 7.95, 7.55], "Ti103": [6.54, 6.63, 0.21], "Ti104": [10.45, 1.89, 5.76], "Ti105": [2.18, 9.62, 3.31], "Ti106": [7.88, 9.18, 9.34], "Ti107": [8.73, 5.3, 2.02], "Tl108": [9.46, 4.66, 4.98]}}, "gap_in_hse06_ev": 4.27, "gap_in_r2scan_ev": 3.01, "levels": [{"charges": "0/−1", "above_valence_edge_in_hse06_ev": 0.98, "below_conduction_edge_in_hse06_ev": 3.29, "above_valence_edge_in_r2scan_ev": 0.43, "notes_on_hse06": ["Here the spin changes on the atoms beside the Tl, and hardly on the Tl itself."]}, {"charges": "−1/−2", "above_valence_edge_in_hse06_ev": 3.0, "below_conduction_edge_in_hse06_ev": 1.27, "above_valence_edge_in_r2scan_ev": 1.91}, {"charges": "−2/−3", "above_valence_edge_in_hse06_ev": 1.41, "below_conduction_edge_in_hse06_ev": 2.86, "above_valence_edge_in_r2scan_ev": 0.82}, {"charges": "−1/−3", "above_valence_edge_in_hse06_ev": 2.21, "below_conduction_edge_in_hse06_ev": 2.06, "above_valence_edge_in_r2scan_ev": 1.36}], "vertical_levels": [{"from_charge": "0", "to_charge": "−1", "above_valence_edge_in_hse06_ev": 2.73, "below_conduction_edge_in_hse06_ev": 1.54}, {"from_charge": "−2", "to_charge": "−1", "above_valence_edge_in_hse06_ev": 0.89, "below_conduction_edge_in_hse06_ev": 3.38}, {"from_charge": "−2", "to_charge": "−3", "above_valence_edge_in_hse06_ev": 2.87, "below_conduction_edge_in_hse06_ev": 1.4}, {"from_charge": "−3", "to_charge": "−2", "above_valence_edge_in_hse06_ev": 0.49, "below_conduction_edge_in_hse06_ev": 3.78}], "u_by_charge_in_hse06_ev": {"−2": -1.59}, "states_in_hse06": [{"charge": "0", "unpaired_electrons": 1, "carriers": "on or beside the defect", "lowest_of_the_charges_tried_at_fermi_levels": "below 0.98 eV", "formation_energy_in_r2scan_ev": 9.94, "bonds_of_the_added_Tl": "O at 2.13, O at 2.19, O at 2.20, O at 2.22, O at 2.23, O at 2.30 Å", "atoms_with_most_spin": [{"atom": "O30", "spin": 0.83, "from_the_added_atom_angstrom": 2.2, "bonds": "Ti at 1.91, Tl at 2.22 Å"}, {"atom": "O71", "spin": 0.14, "from_the_added_atom_angstrom": 3.4, "bonds": "Ti at 1.95, Ti at 1.96, Ti at 2.04 Å"}], "other_minima": [{"uncorrected_energy_over_this_in_hse06_ev": 0.26, "unpaired_electrons": 1}], "unpaired_electrons_tried_in_either_method": [1], "starts": {"HSE06": 3, "r²SCAN": 16}, "largest_force_ev_per_angstrom": 0.032, "relaxed_positions_of_atoms_that_moved_over_0.15_angstrom": {"O2": [7.88, 8.44, 5.36], "O6": [9.34, 9.4, 10.46], "O7": [0.9, 2.15, 2.43], "O8": [8.44, 2.61, 4.88], "O12": [8.88, 8.65, 7.77], "O23": [10.28, 6.41, 5.81], "O26": [7.25, 1.28, 3.28], "O27": [0.37, 3.29, 5.41], "O28": [7.94, 3.54, 1.85], "O29": [2.5, 2.39, 10.83], "O30": [8.35, 4.4, 7.03], "O34": [7.18, 7.52, 9.5], "O38": [6.03, 7.63, 3.7], "O39": [5.81, 10.08, 2.38], "O45": [4.96, 6.51, 9.19], "O48": [0.59, 8.39, 7.43], "O49": [8.32, 5.89, 3.74], "O61": [9.78, 6.14, 8.62], "O65": [3.3, 4.69, 9.95], "O67": [9.94, 3.8, 3.01], "O71": [7.37, 6.37, 7.05], "Ti77": [1.16, 2.88, 0.72], "Ti78": [0.66, 7.27, 4.71], "Ti83": [4.02, 7.11, 5.19], "Ti86": [5.89, 7.34, 7.88], "Ti87": [4.25, 3.76, 0.44], "Ti88": [8.93, 2.15, 3.0], "Ti94": [9.22, 6.99, 7.22], "Ti96": [1.1, 3.6, 3.55], "Ti104": [10.47, 1.67, 5.73]}}, {"charge": "−1", "unpaired_electrons": 0, "lowest_of_the_charges_tried_at_fermi_levels": "above 0.98 eV and below 2.21 eV", "formation_energy_in_r2scan_ev": 10.37, "correction_included_in_hse06_ev": -0.03, "bonds_of_the_added_Tl": "O at 2.10, O at 2.15, O at 2.21, O at 2.21, O at 2.27, O at 2.28 Å", "unpaired_electrons_tried_in_either_method": [0], "starts": {"HSE06": 2, "r²SCAN": 9}, "largest_force_ev_per_angstrom": 0.039, "relaxed_positions_of_atoms_that_moved_over_0.15_angstrom": {"O1": [7.73, 6.91, 1.6], "O2": [7.83, 8.46, 5.24], "O7": [0.95, 2.09, 2.43], "O8": [8.41, 2.56, 4.85], "O13": [8.16, 4.79, 10.69], "O20": [3.57, 3.28, 7.5], "O22": [8.36, 9.57, 2.75], "O23": [10.23, 6.47, 5.85], "O26": [7.22, 1.23, 3.28], "O27": [0.36, 3.26, 5.39], "O28": [7.89, 3.52, 1.87], "O29": [2.53, 2.34, 10.85], "O30": [8.34, 4.75, 6.79], "O35": [0.88, 5.59, 3.94], "O38": [6.03, 7.57, 3.63], "O39": [5.81, 10.05, 2.39], "O48": [0.61, 8.46, 7.52], "O49": [8.33, 5.88, 3.69], "O54": [2.21, 7.17, 5.84], "O61": [9.71, 6.13, 8.68], "O62": [3.8, 5.63, 4.19], "O67": [9.94, 3.73, 2.96], "O69": [10.77, 3.66, 10.0], "O71": [7.01, 6.58, 7.02], "Ti77": [1.19, 2.85, 0.71], "Ti78": [0.6, 7.23, 4.74], "Ti83": [3.91, 7.04, 5.23], "Ti85": [7.86, 7.7, 3.45], "Ti87": [4.28, 3.75, 0.44], "Ti88": [8.88, 2.11, 2.99], "Ti94": [8.97, 6.68, 7.21], "Ti96": [1.1, 3.54, 3.53], "Ti100": [7.39, -0.13, 1.97], "Ti102": [2.27, 8.0, 7.73], "Ti104": [10.45, 1.63, 5.72]}}, {"charge": "−2", "unpaired_electrons": 1, "carriers": "on or beside the defect", "formation_energy_in_r2scan_ev": 12.28, "correction_included_in_hse06_ev": -0.08, "bonds_of_the_added_Tl": "O at 2.34, O at 2.39, O at 2.41, O at 2.50 Å", "atoms_with_most_spin": [{"atom": "Tl108", "spin": 0.46}, {"atom": "O21", "spin": 0.15, "from_the_added_atom_angstrom": 2.4, "bonds": "Ti at 2.02, Ti at 2.02, Ti at 2.13, Tl at 2.41 Å"}, {"atom": "O27", "spin": 0.12, "from_the_added_atom_angstrom": 2.3, "bonds": "Ti at 1.77, Ti at 2.03, Tl at 2.34 Å"}], "unpaired_electrons_tried_in_either_method": [1], "starts": {"HSE06": 1, "r²SCAN": 13}, "largest_force_ev_per_angstrom": 0.036, "relaxed_positions_of_atoms_that_moved_over_0.15_angstrom": {"O5": [6.97, -0.08, 5.84], "O6": [9.35, 9.39, 10.47], "O7": [1.04, 2.13, 2.42], "O8": [8.46, 2.38, 4.97], "O13": [8.12, 4.8, 10.74], "O20": [3.56, 3.26, 7.52], "O23": [10.37, 6.47, 5.85], "O26": [7.18, 1.26, 3.29], "O27": [0.3, 3.43, 5.43], "O28": [7.82, 3.55, 1.96], "O29": [2.49, 2.34, 10.81], "O38": [6.05, 7.64, 3.72], "O39": [5.83, 10.08, 2.37], "O48": [0.64, 8.54, 7.49], "O54": [2.23, 7.19, 5.79], "O64": [4.61, 5.84, 6.61], "O67": [9.97, 3.69, 2.86], "O71": [6.92, 6.47, 7.09], "Ti73": [6.72, 1.52, 5.11], "Ti77": [1.17, 2.87, 0.75], "Ti78": [0.58, 7.22, 4.69], "Ti83": [3.94, 7.02, 5.17], "Ti85": [7.9, 7.62, 3.52], "Ti88": [8.88, 2.16, 3.12], "Ti92": [6.67, 4.57, 6.49], "Ti94": [8.86, 6.61, 6.93], "Ti96": [1.04, 3.64, 3.55], "Ti102": [2.27, 8.06, 7.65], "Tl108": [11.31, 4.67, 7.09]}}, {"charge": "−3", "unpaired_electrons": 0, "carriers": "on or beside the defect", "lowest_of_the_charges_tried_at_fermi_levels": "above 2.21 eV", "formation_energy_in_r2scan_ev": 13.1, "correction_included_in_hse06_ev": -0.06, "bonds_of_the_added_Tl": "none", "unpaired_electrons_tried_in_either_method": [0, 2], "starts": {"HSE06": 1, "r²SCAN": 31}, "largest_force_ev_per_angstrom": 0.019, "relaxed_positions_of_atoms_that_moved_over_0.15_angstrom": {"O1": [7.74, 6.91, 1.62], "O2": [7.8, 8.47, 5.21], "O4": [2.54, 8.27, 9.69], "O5": [6.9, 0.03, 5.87], "O6": [9.4, 9.4, 10.42], "O7": [1.05, 2.1, 2.45], "O8": [8.41, 2.42, 4.88], "O10": [10.01, 0.86, 3.96], "O12": [8.75, 8.4, 7.67], "O13": [8.16, 4.75, 10.79], "O15": [4.25, 9.97, 9.23], "O20": [3.59, 3.36, 7.57], "O21": [2.5, 6.24, 8.26], "O22": [8.38, 9.59, 2.71], "O23": [10.31, 6.52, 5.89], "O26": [7.16, 1.19, 3.25], "O27": [0.2, 3.28, 5.28], "O28": [7.73, 3.56, 2.0], "O29": [2.52, 2.37, 10.81], "O30": [8.43, 4.72, 6.62], "O31": [6.48, 2.61, 6.67], "O35": [0.9, 5.57, 3.91], "O38": [5.99, 7.53, 3.62], "O39": [5.83, 9.99, 2.35], "O45": [4.92, 6.52, 9.22], "O48": [0.65, 8.56, 7.54], "O54": [2.21, 7.21, 5.83], "O55": [1.62, -0.17, 0.46], "O56": [0.22, 0.23, 8.56], "O58": [5.4, 7.74, 0.88], "O62": [3.77, 5.63, 4.17], "O65": [3.26, 4.73, 10.0], "O66": [4.14, 0.93, 6.83], "O67": [9.94, 3.67, 2.72], "O71": [7.01, 6.54, 6.95], "Ti73": [6.67, 1.57, 5.06], "Ti76": [2.87, 6.8, -0.39], "Ti77": [1.19, 2.86, 0.79], "Ti78": [0.53, 7.17, 4.77], "Ti82": [4.03, 5.06, 8.15], "Ti83": [3.91, 7.04, 5.2], "Ti85": [7.85, 7.62, 3.44], "Ti86": [5.79, 7.45, 7.89], "Ti87": [4.25, 3.77, 0.42], "Ti88": [8.82, 2.16, 3.04], "Ti92": [6.69, 4.6, 6.5], "Ti94": [8.97, 6.5, 7.09], "Ti95": [10.63, 10.92, 0.61], "Ti96": [1.0, 3.61, 3.59], "Ti99": [4.91, 8.52, 2.5], "Ti100": [7.42, -0.15, 1.95], "Ti102": [2.29, 8.09, 7.7], "Ti104": [10.22, 1.76, 5.61], "Ti107": [8.72, 5.17, 2.13], "Tl108": [11.53, 4.21, 7.36]}}]}